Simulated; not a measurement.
{"material": "amorphous Hf₇₈Y₂₂ oxynitride with 47% N", "nominal_atomic_percent": {"Hf": 30.83, "N": 28.43, "O": 32.05, "Y": 8.69}, "how_its_cells_were_made": "The learned potential PET-MAD-S 1.6 cooled 6 melts of about 101 atoms (starting temperature 4500 K) at 98 to 300 K/ps, with its pressure corrected to DFT's, to 45% of their starting temperature, and then to 300 K in a few ps. VASP, in r²SCAN+rVV10 without spin, then relaxed each glass's atoms and volume at 0 K. Springs kept the hot anions from pairing. So fast a quench leaves more disorder than a real glass has, and the composition may really crystallise or unmix.", "cell": "Number 6 of 6. One cell's values scatter about the glass's.", "atoms_in_the_cell": {"Hf": 31, "N": 29, "O": 32, "Y": 9}, "structure": {"method": "A learned potential's quench, last relaxed in r²SCAN+rVV10 by our DFT code.", "cubic_cell_side_angstrom": 11.036, "positions_angstrom": {"Hf": [[10.17, 3.82, 8.81], [3.47, 6.97, 5.68], [5.97, 10.3, 0.08], [4.99, 0.33, 2.87], [1.83, 3.55, 10.9], [9.32, 2.2, 5.62], [4.36, 2.69, 1.17], [4.4, 5.62, 2.56], [3.29, 0.4, 9.71], [4.16, 5.59, 10.39], [9.99, 6.94, 6.89], [0.91, 6.83, 3.59], [7.2, 4.52, 7.83], [0.57, 6.61, 0.35], [8.85, 9.32, 10.61], [3.91, 3.36, 7.93], [0.41, 9.48, 1.46], [9.92, 3.76, 0.89], [1.01, 9.17, 8.84], [0.16, 9.83, 4.77], [2.91, 9.18, 3.24], [9.19, 10.4, 7.45], [7.19, 2.21, 10.65], [5.87, 8.14, 2.37], [6.48, 7.65, 8.05], [6.35, 0.76, 8.08], [1.8, 6.23, 8.38], [1.28, 4.41, 5.71], [3.3, 8.53, 0.19], [1.24, 1.5, 6.93], [7.45, 4.09, 2.85]], "N": [[3.73, 1.87, 3.1], [0.26, 2.73, 5.27], [4.46, 9.73, 9.89], [5.76, 1.09, 0.98], [5.78, 5.84, 8.98], [4.87, 6.96, 0.81], [1.95, 10.96, 8.2], [2.84, 4.44, 9.29], [2.77, 1.78, 0.1], [1.85, 7.89, 1.83], [2.33, 8.02, 7.52], [1.33, 10.51, 2.93], [7.36, 0.15, 9.9], [6.55, 6.17, 2.62], [5.2, 7.89, 6.36], [7.92, 6.53, 7.03], [10.18, 8.94, 6.42], [0.36, 2.49, 1.39], [2.76, 2.84, 6.33], [1.95, 8.28, 4.81], [2.41, 6.94, 10.24], [1.58, 9.86, 10.78], [4.47, 9.65, 1.72], [3.24, 4.54, 1.07], [10.13, 10.09, 9.21], [10.07, 7.97, 0.55], [4.58, 1.65, 8.79], [0.06, 4.78, 10.47], [8.64, 5.19, 1.62]], "O": [[10.99, 7.28, 8.7], [4.61, 5.39, 4.71], [2.84, 5.43, 6.79], [10.77, 6.16, 5.17], [4.34, 10.14, 4.4], [7.34, 9.15, 1.24], [7.12, 4.33, 4.83], [6.74, 0.42, 3.75], [7.79, 0.81, 6.5], [8.12, 2.58, 1.39], [5.11, 0.01, 6.7], [9.41, 2.47, 10.26], [8.42, 4.8, 9.49], [0.69, 2.47, 8.9], [9.8, 10.73, 0.96], [0.24, 5.05, 7.46], [7.22, 8.36, 3.96], [10.51, 8.45, 3.35], [4.25, 7.5, 3.56], [8.75, 2.65, 3.76], [7.09, 2.61, 8.67], [1.58, 0.08, 5.53], [2.15, 5.33, 4.1], [8.99, 3.64, 7.07], [5.54, 3.77, 6.88], [9.83, 0.25, 4.41], [5.84, 3.82, 0.01], [5.41, 3.77, 2.71], [7.49, 7.98, 9.89], [7.31, 9.56, 7.55], [10.29, 1.01, 7.08], [0.06, 5.78, 2.1]], "Y": [[6.57, 6.43, 5.02], [6.5, 9.96, 5.44], [0.06, 0.93, 10.47], [8.89, 7.25, 2.44], [4.85, 3.25, 4.86], [8.62, 0.77, 2.65], [1.44, 1.69, 3.29], [7.17, 5.95, 10.94], [3.27, 9.92, 6.54]]}}, "density": {"method": "The volume that VASP's r²SCAN+rVV10 gave after the learned potential's quench.", "known_error": "It was 4% from the measured density (root mean square) in 45 oxide glasses and dense films.", "g_per_cm3": 8.96}, "thermal_conductivity": {"method": "Calculated by the harmonic theory of Allen and Feldman, in r²SCAN+rVV10 without spin, by our plane-wave PAW DFT code. That relaxed the cell's atoms again at its volume, to 0.003 eV/Å, and found its force constants by perturbation theory, at 500 eV and Γ. They were interpolated to 4×4×4 wavevectors, with the long-ranged forces of the Born charges. A mode's diffusivity sums its couplings to the others by the heat flux, and we gave that sum's delta function a Gaussian's standard deviation of 1.1 meV, which is four spacings of the lower half of the modes. The modes have Bose–Einstein statistics, and the structure is frozen at every temperature. Anharmonicity, the long free paths of sound waves, any electrons' heat and a film's interfaces are left out.", "known_error": "It usually reads low, and it failed its check on films. For about 55 bulk oxide glasses at room temperature, it gave a median 0.8 of the measured value, and 0.65 to 1.1 for eight in ten. About a quarter of those were measured as diffusivities, which we multiplied by our own heat capacities. For 19 oxide and nitride films the median was 0.8 too, but that range was 0.5 to 1.6, and it predicted the changes between one laboratory's films no better than assuming none. In–Zn and In–Ga–Zn oxides read 0.45 to 0.75, and no oxide of Hf or Zr could be checked. Other temperatures are nearly unchecked, and the cold values can be much lower still, as Si₃N₄'s was at 100 K.", "at_300_k_w_per_m_k": 0.806, "along_x_y_and_z_at_300_k_w_per_m_k": [0.818, 0.8, 0.801], "by_temperature_w_per_m_k": {"100 K": 0.423, "150 K": 0.564, "200 K": 0.672, "250 K": 0.75, "300 K": 0.806, "400 K": 0.876, "500 K": 0.915, "600 K": 0.938}}, "dielectric_response": {"method": "Perturbation theory in r²SCAN+rVV10 by our DFT code, on a shifted 2×2×2 mesh, with the ions' part from the harmonic modes at Γ. One soft mode can dominate that part in a cell.", "known_error": "These weren't themselves checked against measurements. In 356 oxide cells both constants were a median 2% above those of a method in VASP, whose static constant erred by about 25% against measured oxides. That one was 1.6 to 1.8 times too high for five of nine films with much La or Zr, and only 0.4 to 0.6 of the four highest measured constants, those of Nb₂O₅, SrTa₂O₆, LaLuO₃ and a bismuth borate.", "electronic_dielectric_constant": 5.81, "static_dielectric_constant": 25.3, "mean_born_charges_e": {"Hf": 4.75, "N": -3.3, "O": -2.72, "Y": 3.91}}, "notes_on_the_results": {"remarks": ["1 of the 6 melts showed Bragg peaks at first, and ended amorphous only when cooled again, faster."]}, "run_times": ["r²SCAN+rVV10 relaxation, perturbation theory with a field and Allen–Feldman sums in our DFT code (101 atoms): 941 s on 16 vCPUs (AMD EPYC)."]}